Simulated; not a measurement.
{"formula": "Y2NiPt4Si3", "space_group": "P-4m2", "property": "optical response and colour of a metal", "method": {"name": "r²SCAN", "program": "dft", "known_error": "In our tests on 21 metals, its reflectance near 633 nm missed the measured one by 4 percentage points in the median, but by 19 to 28 in copper, TiN and AuAl₂, and in an earlier test by 38 in VN."}, "notes": ["The spectrum is that of independent particles, without local fields or spin–orbit coupling. The free electrons' damping isn't calculated, but taken as 0.1 eV. The transitions between bands are smeared by 0.1 eV, and their lifetimes, which would smooth peaks and dips, are left out.", "A reflectance is a flat surface's at normal incidence, and the colour is that of its mirror reflection in daylight. They and ε are means over polarisations. The film is free-standing and has that mean ε, and the sunlight is AM1.5G. The sphere is far smaller than the wavelength, and a value for a range is a mean over photon energy.", "The lowest plasmon is taken as the first energy at which ε₁ rises through zero with an ε₂ under 2, or under 5 if that zero is sharp. The strongest peak of energy loss can lie far higher. Over 8 eV ε₁ often grazes zero, so the plasmon can be many eV wide, and another zero could have counted. Its energy hasn't been tested against measurement."], "values": {"unscreened_plasma_energy_of_free_electrons_eV": 3.98, "least_unscreened_plasma_energy_over_polarisations_eV": 2.21, "polarisation_of_plasmon_and_onset": "across c", "lowest_plasmon_eV": 17.26, "interband_onset_eV": null, "reflectance_percent": {"450 nm": 40, "550 nm": 50, "633 nm": 51, "650 nm": 53}, "permittivity_at_633_nm": {"ε1": -2.3, "ε2": 15}, "interband_ε2": {"0.5 eV": 58, "0.75 eV": 40, "1 eV": 26, "1.25 eV": 23, "1.5 eV": 21, "2 eV": 15, "3 eV": 9.3, "5 eV": 8.6}, "plasmonic_quality_−ε1/ε2_at_633_nm": 0.15, "colour_CIELAB": {"L*": 76, "a*": -2, "b*": 10, "C*": 10}, "sunlight_absorbed_by_an_opaque_piece_percent": 43, "daylight_through_a_10_nm_film_percent": 33, "width_of_hyperbolic_range_eV": 0.0, "absorption_of_a_small_sphere_in_water_um2_per_um3": {"400 to 700 nm": 21, "700 to 1350 nm": 6.6}, "mean_interband_ε2_from_800_to_2500_nm": 32}, "structure": {"cell": {"a": 4.137, "c": 9.94}, "sites": [["Y", "2g", 0, 0.5, 0.2389], ["Ni", "1a", 0, 0, 0], ["Pt", "1c", 0.5, 0.5, 0.5], ["Pt", "1d", 0, 0, 0.5], ["Pt", "2g", 0, 0.5, 0.8671], ["Si", "1b", 0.5, 0.5, 0], ["Si", "2g", 0, 0.5, 0.634]], "relaxed_in": "r²SCAN", "starting_structure": "a calculated one from the Alexandria database"}, "ground_state": {"method": "r²SCAN", "program": "dft", "energy_above_hull_meV_per_atom": 59, "magnetic_order": "none"}, "notes_on_the_results": {"notes": ["The free electrons' plasma energy is 3.98 eV (4.6 across c and 2.2 along c). The plasmon is given for light polarised across c, where the crystal conducts best. That polarisation's ε₁ first rises through zero at 2.55 eV, but with an ε₂ of 8.5 that is too damped to count as a plasmon. The lowest zero that is sharp, or has little loss, is the plasmon at 17.26 eV.", "Up to 8 eV, the mean ε₂ of the transitions between bands has a local peak of 11 at 4.5 eV. For light polarised across c, the ε₂ of the transitions between bands is already over 1 at 0.3 eV, the lowest energy that is looked at, so no onset is given. A clear window, in which it stays under 1 just above the plasmon, is looked for only where the plasmon lies under 5 eV.", "At 633 nm, depending on the polarisation, it reflects 48% across c and 58% along c, a contrast of 10 points.", "The absorption of a small sphere of it in water has no strong, clear peak between 0.5 and 5 eV, but rises to 54 μm² per μm³ by 5 eV. The sphere's plasmon needs ε₁ near −3.5 and a small ε₂.", "From 6.07 eV to 7.61 eV, ε₁ is negative for one polarisation and positive for another, and that is the widest of several such stretches. But to count as hyperbolic it has to be larger in size than ε₂ in both, and no such range is 0.05 eV wide. Within that stretch it comes nearest at 6.60 eV, where ε is 0.70 + 5.9i across c and −0.94 + 5.7i along c."]}, "run_times": {"this_property": ["r²SCAN single point with independent-particle optics (10 atoms, 384 k-points, 192-point k-mesh for the optics, 152 bands, k·p interpolation between the k-points): 95 s on 4 vCPUs (AMD EPYC)."]}}